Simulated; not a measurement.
{"formula": "Zr2VNi4As4", "space_group": "Pm", "property": "electric field gradients and quadrupole couplings", "method": {"name": "r²SCAN", "program": "our DFT code", "known_error": "In our tests on 74 crystals, none a known magnet or with a U, 83 quadrupole couplings lay typically 10% from the measured ones, but small ones can be far off, and in four salts with nearly degenerate d orbitals Fe's Mössbauer splittings were mostly 1.6 to 3 times too large."}, "notes": ["The gradients are for atoms at rest. Vzz is the tensor's principal value of largest size. A coupling is the size of eQVzz/h, for the isotope's tabulated quadrupole moment Q (Stone, IAEA, INDC(NDS)-0833, 2021). A site's number counts its element's sites in the structure's order.", "The gradient at Ni1, Ni2, Ni3 and Ni4 is less sure than the known error says. In our repeats of gradients over 0.3 × 10²¹ V/m² that passed our other checks, our DFT code's and VASP's sizes differed by over a quarter at 17 of 48 sites of Ni and 12 of 44 of Ir, against 4% of all others.", "The gradients are those of the magnetic state, whose order, uneven filling of the orbitals or slight distortion can give a site a gradient or an asymmetry that the structure's symmetry forbids. Where it makes a site's atoms differ, the largest is given. An NQR line leaves out the hyperfine field of that order, which would split it.", "The remaining notes are on the crystal's structure and ground state.", "r²SCAN can give a metal moments that are too large, or that the real one lacks, and can choose the wrong order."], "caution": "Some of these results are doubtful; see the notes after them.", "structure": {"cell": {"a": 6.216, "b": 3.788, "c": 7.158, "beta": 90.2}, "sites": [["Zr", "1a", 0, 0, 0], ["Zr", "1b", 0.0624, 0.5, 0.6184], ["V", "1a", 0.5107, 0, 0.1277], ["Ni", "1a", 0.386, 0, 0.7461], ["Ni", "1a", 0.9035, 0, 0.3678], ["Ni", "1b", 0.1682, 0.5, 0.2499], ["Ni", "1b", 0.6811, 0.5, 0.8721], ["As", "1a", 0.3018, 0, 0.4202], ["As", "1a", 0.7533, 0, 0.6771], ["As", "1b", 0.3094, 0.5, 0.939], ["As", "1b", 0.7665, 0.5, 0.2081]], "relaxed_in": "r²SCAN", "starting_structure": "a calculated one from the Open Quantum Materials Database"}, "values": {"sites": {"Zr1": {"Vzz_1e21_V_per_m2": -3.87, "asymmetry": 0.21, "isotope": "91Zr", "quadrupole_coupling_size_MHz": 16.5, "highest_NQR_line_MHz": 4.89}, "Zr2": {"Vzz_1e21_V_per_m2": -5.9, "asymmetry": 0.95, "isotope": "91Zr", "quadrupole_coupling_size_MHz": 25.1, "highest_NQR_line_MHz": 6.69}, "V": {"Vzz_1e21_V_per_m2": 0.86, "asymmetry": 0.85, "isotope": "51V", "quadrupole_coupling_size_MHz": 1.08, "highest_NQR_line_MHz": 0.214}, "Ni1": {"Vzz_1e21_V_per_m2": 0.92, "asymmetry": 0.03, "isotope": "61Ni", "quadrupole_coupling_size_MHz": 3.6, "highest_NQR_line_MHz": 1.8}, "Ni2": {"Vzz_1e21_V_per_m2": -1.44, "asymmetry": 0.26, "isotope": "61Ni", "quadrupole_coupling_size_MHz": 5.63, "highest_NQR_line_MHz": 2.85}, "Ni3": {"Vzz_1e21_V_per_m2": 3.2, "asymmetry": 0.02, "isotope": "61Ni", "quadrupole_coupling_size_MHz": 12.5, "highest_NQR_line_MHz": 6.28}, "Ni4": {"Vzz_1e21_V_per_m2": 1.94, "asymmetry": 0.01, "isotope": "61Ni", "quadrupole_coupling_size_MHz": 7.61, "highest_NQR_line_MHz": 3.8}, "As1": {"Vzz_1e21_V_per_m2": 13.3, "asymmetry": 0.54, "Vzz_axis": "at 45° to its shortest bond (to Ni)", "isotope": "75As", "quadrupole_coupling_size_MHz": 99.8, "highest_NQR_line_MHz": 52.3}, "As2": {"Vzz_1e21_V_per_m2": -2.0, "asymmetry": 0.64, "Vzz_axis": "at 17° to its shortest bond (to Ni)", "isotope": "75As", "quadrupole_coupling_size_MHz": 15.1, "highest_NQR_line_MHz": 8.03}, "As3": {"Vzz_1e21_V_per_m2": 2.9, "asymmetry": 0.94, "Vzz_axis": "towards a neighbouring Ni", "isotope": "75As", "quadrupole_coupling_size_MHz": 21.8, "highest_NQR_line_MHz": 12.4}, "As4": {"Vzz_1e21_V_per_m2": 9.74, "asymmetry": 0.59, "Vzz_axis": "towards a neighbouring Ni", "isotope": "75As", "quadrupole_coupling_size_MHz": 73.3, "highest_NQR_line_MHz": 38.7}}}, "ground_state": {"method": "r²SCAN", "program": "our DFT code", "energy_above_hull_meV_per_atom": 34, "magnetic_order": "ferromagnetic", "kind_of_order_is_decided_in_this_method": false}, "notes_on_the_results": {"notes": ["By Löwdin's projections, As1's p orbital along the axis of Vzz holds 1.19 electrons, and the two across it 1.33 each on average; As3's p orbital along the axis of Vzz holds 1.33 electrons, and the two across it 1.33 each on average; As4's p orbital along the axis of Vzz holds 1.24 electrons, and the two across it 1.33 each on average. These counts move charge from anions to cations, so they compare only between sites with like neighbours, and to about 0.03 electron. In our tests an imbalance of under 0.2 electron followed the gradient poorly.", "At Zr1, Zr2, V, Ni1, Ni2, Ni3 and Ni4, a coarser mesh of k-points may change the gradient by up to a quarter, or by 0.04 × 10²¹ V/m² where it is small.", "Where the asymmetry is near 1, Vzz's sign and axis say little.", "The remaining notes are on the crystal's structure and ground state.", "The magnetic order is undecided, since the lowest states are too close to rank with confidence."]}, "run_times": {"this_property": ["Our DFT code, r²SCAN single point with electric field gradients, 2 runs (11 atoms, spin-polarised): 1.9 min (512 k-points) and 3.9 min (1,080 k-points) on 16 vCPUs (AMD EPYC).", "Our DFT code, r²SCAN single point (11 atoms, 512 k-points, spin-polarised): 2.5 min on 16 vCPUs (AMD EPYC).", "Together these used 2.2 vCPU-hours."]}}